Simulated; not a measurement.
{"title": "Selective deposition: a molecule's loss from a full layer of PhNMe₂ [N,N-dimethylaniline] on bare Ru(0001), by H₂O [water]", "notation": "A star marks what is bound to the surface. Where an atom or a bond is called the face's, it may be the layer's.", "scope": "Only a few sorts of loss were searched, and “the by-product” is whatever leaves the layer. The co-reactant has to react within the layer. Any that splits elsewhere on the metal and diffuses in is left out. No other isomer of what leaves was searched.", "series": [{"series": "Selective deposition: a molecule's loss from a layer of PhNMe₂ [N,N-dimethylaniline] on each surface, by H₂O [water]", "what_changes": "the surface"}, {"series": "Selective deposition: a molecule's loss from a layer of each inhibitor on bare Ru(0001), by H₂O [water]", "what_changes": "the inhibitor"}, {"series": "Selective deposition: a molecule's loss from a layer of PhNMe₂ [N,N-dimethylaniline] on bare Ru(0001), by each co-reactant", "what_changes": "the co-reactant"}], "method": {"slab": "The slab was cut from the bulk crystal, with 4 atomic layers. The lowest 2 are held at the bulk's places. Its pattern was then repeated in a wider cell. It carries a layer of C₈H₁₀N from PhNMe₂, held by C–Ru and N–Ru bonds (PhNMe₂ → C₈H₁₀N* + ½ H₂), with 3 in the cell, or 1.9 per nm². Learned potentials proposed that packing, and it's full by our own criterion. For each sort of loss up to three molecules were tried, from the half that the potential finds better held (or the nearest pairs, for a disulfide), and the easiest is given. A weaker one may go sooner, and the last ones later. For this record DFT relaxed all but the 50 held atoms of the slab's 157 (Ru₁₀₀C₂₄H₃₀N₃), in a periodic cell of 13.49 by 13.49 Å at 120° (1.57 nm²) that is 27.5 Å high.", "dft": "Plane-wave PAW DFT, with a cutoff of 540 eV (around which the plane waves fade out), a 2×2 mesh of k-points shifted from Γ by 0.5 and 0.5 of a step, Gaussian smearing of 0.2 eV and a dipole correction. Each gas is one molecule in a box, at the same cutoff. Structures were converged on r²SCAN+rVV10's own forces, to 0.03 eV/Å unless a doubt says otherwise, by our optimiser, in which a learned potential only chooses the next point. Each energy is then a single point with a search for lower electronic states, magnetic ones included. The values in optB88-vdW, rev-vdW-DF2 and RPBE are such single points on r²SCAN+rVV10's structures, and not those methods' own minima or saddles. RPBE has no dispersion term, so can put a state that dispersion binds, as it does a large adsorbed molecule, far too high.", "search_for_poses": "The bound state is the lowest unreacted one that the searches for reactions met, so only places near the reacting sites were tried.", "search_for_reactions": "The sorts of reaction were chosen by rule, from the molecule's groups and the face's sites. Each was searched with the potential PET-MAD (PET-MAD-S 1.6, learned from r²SCAN without spin), with D3(BJ) added, from many docked starts at a few sites of each kind, by climbing from half-made bonds and by driving them. DFT followed the likeliest paths of the likeliest sorts, going by their tops and by how firmly their products are held. A product is its own path's, and a lower one may lie at another site. A saddle has a negative curvature in DFT, and was followed down on both sides. No barrier was searched for between the gas, the bound state and a path's own start. A lower path, or another reaction altogether, may exist.", "warnings": "The optimiser's points go through the program's interface for dynamics, which can warn of a trajectory's energy whenever the search jumps to an unrelated structure. A real change of electronic state at a given structure shows against its single point, and is then listed as a doubt.", "states": "All of these are r²SCAN+rVV10's, unless a key names another method. An atom's number is its place in the cell, and a bonded neighbour is any atom within about 1.3 times the sum of the covalent radii, which at a saddle can be a mere contact. Energies count from the surface before the step, with any arriving gas far away. An imaginary wavenumber is from DFT's curvature along a direction that the optimiser's model gave, so its size is a lower limit. Where a molecule has no bound empty level, its LUMO is a state of its box. A d band's centre is taken from 10 eV below the Fermi level to 5 eV above. The dipole is the whole cell's, and is positive where its positive end is on top. Lists of vibrations hold the other atoms still, and so can give a smaller imaginary one. Positions are those of the molecule and the atoms that hold it, with the vacuum along +z."}, "known_errors": ["This method's transition states missed our check against measurements: r²SCAN+rVV10 put 18 of 19, mostly of small molecules on silicon and metals, lower against the gas than experiments do, and was off by 0.38 eV on average (76% of their mean size, or 3.7 decades in a rate at 250 °C), and rev-vdW-DF2 by 0.30 eV (59%). A second check judged r²SCAN+rVV10's mean errors by pass marks that we fixed beforehand. Its measurements are mostly of small molecules, and its desorptions mostly of weakly bound ones, near 200 K. The 55 free-energy barriers to desorption from metals were 22% off, mostly too high, which passes, but is no better than guessing one value for all (rev-vdW-DF2 was 30% off, mostly too low, and misses). Without Au and Ag r²SCAN+rVV10's error is 32%, which would miss. The 31 on bare oxides and graphite were 18% off, which passes (rev-vdW-DF2 was 29% off, and misses). The 20 prefactors of desorption were 1.5 decades off, mostly too high, which only just passes, but is no better than guessing one value for all. The 16 free-energy barriers to a first reaction on metals were 26% off, mostly too low, which misses (rev-vdW-DF2 was 26% off, mostly too low, and misses). The 14 free-energy barriers to a layer's decomposition on metals were 51% off, mostly too high, which misses, and is no better than guessing one value for all (rev-vdW-DF2 was 50% off, and misses). The worst was four times too high, in a perfect layer that left its fragments no free site, and 3 more layers gave no value. The 10 chances that a precursor reacts at a collision were 4.2 decades off, too high in 8, which misses, and is no better than guessing one value for all (rev-vdW-DF2 was 4.0 decades off, too high in 8, and misses). About half of those references are our estimates from the dose that saturates a face, whereas the calculation is for its best site. The 12 chances that H₂ or CH₄ reacts at a collision with a metal were 1.6 decades off, too high in 12, which passes (rev-vdW-DF2 was 1.0 decades off, too high in 10, and passes). The 43 full layers' densities were 27% off, which misses. On metals the outcome was right for 42 of 43 molecules that react on heating, and 18 of 27 that leave whole, which misses. Another 5 of its slowest cases hadn't ended. No rate was checked for a precursor of Mo, Ru or Hf, on a native oxide, or for any precursor on a layer.", "Outside the rates, energies are electronic ones, extrapolated to no smearing, with no zero-point, thermal or entropy terms and no spin–orbit coupling. They hold for this slab and coverage, and the slab's size wasn't varied for this case.", "The layer is one small, perfect patch, and its neighbours' rearranging adds noise to every energy. A molecule beside a gap, a step or an earlier loss may go much sooner. One that has made further bonds to the face or to its neighbours, which this layer leaves out, may go much later.", "These are calculated steps on ideal slabs, and no forecast of whether or where a film grows, even where the methods agree. A rule that we built on such steps called 22 of 50 published cases of selective deposition rightly (44%), where always saying “no selectivity” gets 25."], "doubts": ["Some of these results are doubtful; see the notes after them."], "binding": {"value": {"quantity": "adsorption energy, which is negative where it binds. With its sign turned it's the barrier to desorption, if none lies in the way of adsorption", "eV": {"r²SCAN+rVV10": -0.47, "optB88-vdW": -0.42, "rev-vdW-DF2": -0.38, "RPBE": 0.08}, "agreement": "The slab's 3 methods with dispersion agree on the sign, and span 0.09 eV, or 19% of r²SCAN+rVV10's value. RPBE, without dispersion, has the opposite sign to r²SCAN+rVV10."}, "held_by": "no bond or hydrogen bond, going by distances", "shortest_distances_Å": {"its H to the face's Ru": 2.57}, "states": {"the surface alone": {"bonded_neighbours_Å": {"Ru88": "9 Ru at 2.55 to 2.75", "H153": "C143 1.08"}, "bader_charges_e": {"Ru88": -0.05, "H153": 0.04}, "work_function_eV": 2.98, "d_band_centres_from_the_fermi_level_eV": {"Ru88": -1.72}, "dipole_e_Å": 1.86}, "the free molecule": {"bonded_neighbours_Å": {"O158": "H159 0.96, H160 0.96", "H159": "O158 0.96"}, "bader_charges_e": {"O158": -1.13, "H159": 0.57}, "homo_lumo_gap_eV": {"r²SCAN+rVV10": 7.22}}, "the bound molecule": {"bonded_neighbours_Å": {"Ru88": "9 Ru at 2.55 to 2.74", "H153": "C143 1.08", "O158": "H160 0.96, H159 0.98", "H159": "O158 0.98"}, "bader_charges_e": {"Ru88": -0.08, "H153": 0.07, "O158": -1.17, "H159": 0.55, "sum over the atoms from the gas": -0.05}, "work_function_eV": 3.03, "dipole_e_Å": 1.82}}, "vibrations": {"method": "r²SCAN+rVV10, harmonic, with imaginary wavenumbers written as negative", "moving_atoms": "H2O", "zero_point_energy_less_the_reactants_eV": 0.04, "wavenumbers_per_cm": [3831, 3397, 1601, 457, 341, 162, 114, 93, 60]}, "positions_Å": "Ru88 4.10 5.45 12.27; C143 2.73 2.84 14.49; H153 3.67 3.16 14.91; O158 4.45 5.17 15.65; H159 4.79 5.17 14.73; H160 5.24 5.25 16.20"}, "reactions": [{"sort": "the group's replacement by the co-reactant", "equation": "C₈H₁₀N* + H₂O → PhNMe₂ + OH*", "reacting_bonds": {"where_the_path's_search_began": "at a Ru atom bonded to one C and nine Ru, for the first molecule that was tried", "bonds_to_form": ["H159–C141"], "bonds_to_break": ["O158–H159"], "pairs_that_the_search_drew_together": ["O158–Ru100"], "bonds_free_to_break_or_stay": ["N140–Ru79", "C141–Ru100", "C142–Ru80", "C143–Ru84", "C144–Ru84", "C145–Ru85", "C146–Ru85", "C147–Ru80"]}, "outcome": "One saddle was found on the path.", "doubts": ["Some of these results are doubtful; see the notes after them."], "values": [{"quantity": "barrier, from the bound molecule to the highest saddle", "eV": {"r²SCAN+rVV10": 0.98, "optB88-vdW": 1.07, "rev-vdW-DF2": 1.04, "RPBE": 1.29}, "agreement": "The slab's 3 methods with dispersion span 0.09 eV, or 9% of r²SCAN+rVV10's value."}, {"quantity": "energy of the highest saddle, from the reactants apart", "eV": {"r²SCAN+rVV10": 0.51, "optB88-vdW": 0.65, "rev-vdW-DF2": 0.66, "RPBE": 1.37}, "agreement": "The slab's 3 methods with dispersion agree on the sign, and span 0.15 eV, or 29% of r²SCAN+rVV10's value. RPBE, without dispersion, has the same sign as r²SCAN+rVV10."}, {"quantity": "reaction energy with all the products on the surface, from the reactants apart", "eV": {"r²SCAN+rVV10": -0.67, "optB88-vdW": -0.59, "rev-vdW-DF2": -0.48, "RPBE": 0.1}, "agreement": "The slab's 3 methods with dispersion agree on the sign, and span 0.19 eV, or 28% of r²SCAN+rVV10's value. RPBE, without dispersion, has the opposite sign to r²SCAN+rVV10."}, {"quantity": "reaction energy with the by-product in the gas, from the reactants apart", "eV": {"r²SCAN+rVV10": 1.49, "optB88-vdW": 1.01, "rev-vdW-DF2": 1.25, "RPBE": -1.16}, "agreement": "The slab's 3 methods with dispersion agree on the sign, and span 0.48 eV, or 32% of r²SCAN+rVV10's value. RPBE, without dispersion, has the opposite sign to r²SCAN+rVV10."}, {"quantity": "desorption energy of the by-product, which includes the surface's relaxation afterwards, with no barrier searched for", "eV": {"r²SCAN+rVV10": 2.16, "optB88-vdW": 1.6, "rev-vdW-DF2": 1.72, "RPBE": -1.26}, "agreement": "The slab's 3 methods with dispersion agree on the sign, and span 0.56 eV, or 26% of r²SCAN+rVV10's value. RPBE, without dispersion, has the opposite sign to r²SCAN+rVV10."}], "states": [{"state": "the path's start", "is": "a minimum", "energy_eV": 0.09, "lengths_Å": {"H159–C141": 2.01, "O158–H159": 0.99, "O158–Ru100": 3.15, "N140–Ru79": 2.21, "C141–Ru100": 2.23, "C142–Ru80": 2.53, "C143–Ru84": 2.13, "C144–Ru84": 2.35, "C145–Ru85": 2.17, "C146–Ru85": 2.29, "C147–Ru80": 2.16}, "other_bonds_since_the_reactants": "Ru96–O158 formed"}, {"state": "the saddle", "is": "a saddle", "energy_eV": 0.51, "lengths_Å": {"H159–C141": 1.42, "O158–H159": 1.26, "O158–Ru100": 2.93, "N140–Ru79": 2.24, "C141–Ru100": 2.49, "C142–Ru80": 2.54, "C143–Ru84": 2.14, "C144–Ru84": 2.36, "C145–Ru85": 2.17, "C146–Ru85": 2.27, "C147–Ru80": 2.19}, "angles_deg": {"O158–H159–C141": 161, "Ru100–C141–H159": 61}, "imaginary_wavenumber_per_cm": 1342, "bonded_neighbours_Å": {"Ru79": "N140 2.24, 9 Ru at 2.59 to 2.77", "Ru80": "C147 2.19, 9 Ru at 2.56 to 2.77", "Ru84": "C143 2.14, C144 2.36, 9 Ru at 2.60 to 2.79", "Ru85": "C145 2.17, C146 2.27, 9 Ru at 2.60 to 2.79", "Ru100": "C141 2.49, 9 Ru at 2.54 to 2.79", "N140": "C142 1.43, C139 1.47, C141 1.48, Ru79 2.24", "C141": "H152 1.09, H151 1.11, N140 1.48, Ru100 2.49", "C142": "C147 1.43, C143 1.44, N140 1.43", "C143": "H153 1.08, C144 1.43, C142 1.44, Ru84 2.14", "C144": "H154 1.09, C143 1.43, C145 1.46, Ru84 2.36", "C145": "H155 1.09, C146 1.42, C144 1.46, Ru85 2.17", "C146": "H156 1.09, C145 1.42, C147 1.46, Ru85 2.27", "C147": "H157 1.08, C142 1.43, C146 1.46, Ru80 2.19", "O158": "H160 0.97, Ru96 2.17", "H159": "none"}, "bader_charges_e": {"Ru79": 0.12, "Ru80": 0.11, "Ru84": 0.1, "Ru85": 0.1, "Ru100": 0.09, "N140": -1.08, "C141": 0.02, "C142": 0.25, "C143": -0.11, "C144": -0.13, "C145": -0.1, "C146": -0.11, "C147": -0.12, "O158": -1.16, "H159": 0.43}, "work_function_eV": 3.03, "dipole_e_Å": 1.82, "other_bonds_since_the_reactants": "Ru96–O158 formed"}, {"state": "the path's end", "is": "a minimum", "energy_eV": -0.67, "lengths_Å": {"H159–C141": 1.08, "O158–H159": 2.03, "O158–Ru100": 2.25, "N140–Ru79": 2.33, "C141–Ru100": 3.55, "C142–Ru80": 2.76, "C143–Ru84": 2.17, "C144–Ru84": 2.43, "C145–Ru85": 2.16, "C146–Ru85": 2.34, "C147–Ru80": 2.18}, "bonded_neighbours_Å": {"Ru79": "N140 2.33, 9 Ru at 2.59 to 2.75", "Ru80": "C147 2.18, 9 Ru at 2.56 to 2.75", "Ru84": "C143 2.17, C144 2.43, C142 2.50, 9 Ru at 2.60 to 2.78", "Ru85": "C145 2.16, C146 2.34, 9 Ru at 2.60 to 2.78", "Ru100": "O158 2.25, 9 Ru at 2.55 to 2.78", "N140": "C142 1.44, C139 1.46, C141 1.47, Ru79 2.33", "C141": "H159 1.08, H152 1.09, H151 1.10, N140 1.47", "C142": "C143 1.42, C147 1.44, N140 1.44, Ru84 2.50", "C143": "H153 1.08, C142 1.42, C144 1.43, Ru84 2.17", "C144": "H154 1.09, C143 1.43, C145 1.45, Ru84 2.43, Ru89 2.51", "C145": "H155 1.08, C146 1.42, C144 1.45, Ru85 2.16", "C146": "H156 1.09, C145 1.42, C147 1.45, Ru85 2.34", "C147": "H157 1.08, C142 1.44, C146 1.45, Ru80 2.18", "O158": "H160 0.97, Ru96 2.14, Ru100 2.25", "H159": "C141 1.08"}, "bader_charges_e": {"Ru79": 0.09, "Ru80": 0.12, "Ru84": 0.09, "Ru85": 0.1, "Ru100": 0.15, "N140": -1.08, "C141": 0.32, "C142": 0.25, "C143": -0.11, "C144": -0.13, "C145": -0.1, "C146": -0.11, "C147": -0.13, "O158": -1.13, "H159": 0.1}, "work_function_eV": 2.96, "dipole_e_Å": 1.88, "other_bonds_since_the_reactants": "Ru96–O158 formed"}, {"state": "the surface after the step", "is": "a minimum", "lengths_Å": {"O158–Ru100": 2.16}, "bonded_neighbours_Å": {"Ru79": "9 Ru at 2.52 to 2.74", "Ru80": "O158 2.16, 9 Ru at 2.60 to 2.74", "Ru84": "9 Ru at 2.56 to 2.73", "Ru85": "9 Ru at 2.56 to 2.71", "Ru100": "O158 2.16, 9 Ru at 2.56 to 2.74", "O158": "H160 0.97, Ru100 2.16, Ru80 2.16"}, "bader_charges_e": {"Ru79": -0.07, "Ru80": 0.14, "Ru84": -0.08, "Ru85": -0.08, "Ru100": 0.19, "O158": -1.12}, "work_function_eV": 3.4, "dipole_e_Å": 1.51, "other_bonds_since_the_reactants": "Ru80–O158 formed"}, {"state": "the leaving gas", "is": "a molecule of C₈H₁₁N", "lengths_Å": {"H159–C141": 1.09}, "bonded_neighbours_Å": {"N140": "C142 1.38, C141 1.45, C139 1.45", "C141": "H152 1.09, H159 1.09, H151 1.10, N140 1.45", "C142": "N140 1.38, C143 1.41, C147 1.41", "C143": "H153 1.08, C144 1.39, C142 1.41", "C144": "H154 1.08, C143 1.39, C145 1.39", "C145": "H155 1.08, C144 1.39, C146 1.39", "C146": "H156 1.08, C147 1.39, C145 1.39", "C147": "H157 1.08, C146 1.39, C142 1.41", "H159": "C141 1.09"}, "bader_charges_e": {"N140": -1.19, "C141": 0.42, "C142": 0.42, "C143": -0.03, "C144": -0.01, "C145": -0.02, "C146": -0.01, "C147": -0.03, "H159": 0.01}, "homo_lumo_gap_eV": {"r²SCAN+rVV10": 4.02}}], "vibrations_at_its_top": {"method": "r²SCAN+rVV10, harmonic, with imaginary wavenumbers written as negative", "moving_atoms": "C8H13NO", "zero_point_energy_less_the_reactants_eV": -0.0, "wavenumbers_per_cm": [3677, 3192, 3191, 3154, 3127, 3118, 3115, 3110, 3058, 3041, 2988, 2872, 1545, 1492, 1483, 1464, 1452, 1449, 1418, 1415, 1380, 1374, 1360, 1298, 1284, 1216, 1208, 1155, 1147, 1138, 1125, 1098, 1062, 1017, 1005, 982, 941, 916, 850, 823, 809, 763, 757, 720, 712, 671, 639, 593, 567, 557, 528, 491, 483, 465, 429, 399, 357, 318, 310, 283, 276, 248, 233, 197, 186, 135, 120, 106, -1346]}, "positions_Å": {"the saddle": "Ru79 4.09 0.78 12.33; Ru80 1.32 0.81 12.29; Ru84 2.73 3.18 12.39; Ru85 -0.06 3.14 12.38; Ru96 0.06 -1.55 12.32; Ru100 2.74 -1.50 12.31; C139 4.56 1.01 15.51; N140 3.55 0.65 14.50; C141 3.15 -0.76 14.64; C142 2.48 1.60 14.41; C143 2.81 2.99 14.51; C144 1.77 3.97 14.39; C145 0.37 3.57 14.46; C146 0.06 2.18 14.43; C147 1.11 1.17 14.43; H148 4.09 1.13 16.49; H149 5.09 1.92 15.22; H150 5.29 0.21 15.55; H151 2.81 -0.93 15.69; H152 4.07 -1.33 14.53; H153 3.77 3.31 14.92; H154 2.03 4.97 14.71; H155 -0.34 4.27 14.89; H156 -0.91 1.85 14.80; H157 0.87 0.23 14.90; O158 0.69 -1.69 14.39; H159 1.86 -1.25 14.29; H160 0.83 -2.64 14.43", "the surface after the step": "Ru79 4.11 0.80 12.27; Ru80 1.36 0.77 12.36; Ru84 2.71 3.14 12.31; Ru85 0.01 3.11 12.30; Ru100 2.69 -1.50 12.32; O158 1.92 -0.46 14.05; H160 2.62 -0.01 14.55"}, "notes_on_the_results": {"doubts": ["The path's start lies 0.56 eV above the adsorbed complex. No path up to it was converged, so a higher saddle may lie there."]}}], "rates": {"about": "Rates are by transition-state theory, from each named method's energies on r²SCAN+rVV10's structures, with a value for each temperature. The spread is the range of the methods' logarithms. rev-vdW-DF2 and optB88-vdW are close kin, so their agreement shows little. Gases are ideal, with their translation, rigid rotation, symmetry number and spin. Calculated vibrations are r²SCAN+rVV10's harmonic ones, of the whole molecule and of the surface's light atoms that it engages. A small imaginary one counts as real, and any under 50 cm⁻¹ is raised to that. Every site is taken to cover 0.2 nm², to match the calculated one, to ignore its neighbours and to trap each molecule that strikes it while it's empty. Desorption follows from that by detailed balance. “At once” marks a constant over kT/h, about 10¹³ s⁻¹, where this theory fails and no spread is given. A reaction's rate is how fast an unreacted site is converted for good, if that were its only reaction. A layer's group that leaves as a molecule counts as lost only once it's in the gas. The rate includes the wait for a molecule, so it can't exceed the collisions, and methods that all reach that limit may still differ on the barrier. Tunnelling, other conformers and a weakly bound molecule's free gliding are left out, so the spread isn't the whole error. These are single steps on an ideal face, and not rates of growth.", "celsius": [150, 250, 350, 450], "gas_pressure_Pa": 10, "log10_collisions_with_a_site_per_second": [4.8, 4.7, 4.7, 4.7], "the_whole_molecule": {"vibrations": "calculated", "entropy_of_adsorption_J_per_mol_K_at_250_C_and_1_bar": -115, "desorption": {"log10_prefactor_per_second_at_250_C": 14.5, "arrhenius_activation_energy_eV_at_250_C": {"r²SCAN+rVV10": 0.38, "rev-vdW-DF2": 0.29, "optB88-vdW": 0.33}, "log10_rate_constant_per_second": {"r²SCAN+rVV10": [10.0, 10.9, 11.4, 11.8], "rev-vdW-DF2": [11.1, 11.7, 12.2, 12.5], "optB88-vdW": [10.6, 11.4, 11.9, 12.2], "spread": [1.1, 0.8, 0.8, 0.7]}}, "log10_share_of_sites_taken_if_it_did_not_react": {"r²SCAN+rVV10": [-5.2, -6.1, -6.7, -7.2], "rev-vdW-DF2": [-6.3, -7.0, -7.5, -7.8], "optB88-vdW": [-5.8, -6.6, -7.2, -7.5], "spread": [1.1, 0.9, 0.8, 0.6]}}, "reactions": [{"equation": "C₈H₁₀N* + H₂O → PhNMe₂ + OH*", "vibrations": "calculated", "over_its_transition_state_from_the_bound_molecule": {"log10_prefactor_per_second_at_250_C": 10.4, "arrhenius_activation_energy_eV_at_250_C": {"r²SCAN+rVV10": 0.89, "rev-vdW-DF2": 0.95, "optB88-vdW": 0.97}, "log10_rate_constant_per_second": {"r²SCAN+rVV10": [-0.2, 1.8, 3.2, 4.2], "rev-vdW-DF2": [-0.9, 1.2, 2.7, 3.8], "optB88-vdW": [-1.2, 1.0, 2.5, 3.6], "spread": [1.0, 0.8, 0.7, 0.6]}}, "log10_reverse_rate_constant_per_second": {"r²SCAN+rVV10": [0.2, 2.6, 4.2, 5.4], "rev-vdW-DF2": [0.7, 3.0, 4.6, 5.7], "optB88-vdW": [-0.5, 2.0, 3.7, 5.0], "spread": [1.2, 1.0, 0.9, 0.7]}, "desorption_of_its_by_product": {"log10_prefactor_per_second_at_250_C": 20.8, "arrhenius_activation_energy_eV_at_250_C": {"r²SCAN+rVV10": 2.13, "rev-vdW-DF2": 1.69, "optB88-vdW": 1.57}, "log10_rate_constant_per_second": {"r²SCAN+rVV10": [-4.6, 0.2, 3.5, 5.9], "rev-vdW-DF2": [0.6, 4.5, 7.1, 8.9], "optB88-vdW": [2.1, 5.7, 8.1, 9.8], "spread": [6.7, 5.5, 4.6, 3.9]}}, "log10_chance_that_a_colliding_molecule_reacts_before_it_leaves": {"r²SCAN+rVV10": [-15.0, -11.3, -9.0, -7.7], "rev-vdW-DF2": [-12.3, -10.5, -9.5, -8.7], "optB88-vdW": [-11.8, -10.4, -9.4, -8.6], "spread": [3.2, 0.9, 0.5, 1.0]}, "log10_rate_per_site_per_second": {"r²SCAN+rVV10": [-10.2, -6.6, -4.3, -3.1], "rev-vdW-DF2": [-7.6, -5.8, -4.8, -4.0], "optB88-vdW": [-7.0, -5.6, -4.7, -3.9], "spread": [3.2, 1.0, 0.5, 0.9]}}]}, "notes_on_the_results": {"doubts": ["The layer is crowded, in that its weakest molecule gains 1.3 eV less than a lone one in r²SCAN+rVV10. Any one molecule's loss can relieve that, so a fast loss may only thin the layer."]}, "run_times": ["r²SCAN+rVV10 relaxation, with the learned potential PET-MAD choosing the steps, 9 runs (140 to 160 atoms): 491 to 1,472 s each on 16 vCPUs (AMD EPYC, Intel Xeon).", "r²SCAN+rVV10 single point, with a search for lower electronic states, 15 runs (140 to 160 atoms): 1,913 to 7,557 s each on 16 vCPUs (AMD EPYC, Intel Xeon).", "r²SCAN+rVV10 relaxation of a molecule in the DFT code, with the learned potential PET-MAD choosing the steps, 3 runs (3 to 20 atoms): 14 to 91 s each on 8 vCPUs (AMD EPYC, Intel Xeon).", "r²SCAN+rVV10 single point of a molecule in the DFT code, with a search for lower electronic states, 3 runs (3 to 20 atoms): 15 to 130 s each on 8 vCPUs (AMD EPYC, Intel Xeon).", "search for the step's paths with the learned potential PET-MAD and D3(BJ) (160 atoms): 4,734 s on 32 vCPUs (AMD EPYC).", "r²SCAN+rVV10 search for saddles and their ends in the DFT code, with the learned potential PET-MAD choosing the steps, 2 runs (160 atoms): 2,181 to 7,149 s each on 16 vCPUs (Intel Xeon).", "anneals by molecular dynamics, and relaxations with a learned potential, and not DFT, 2 runs (140 atoms): 61 to 65 s each on one shared H100.", "rev-vdW-DF2 single point of a molecule in the DFT code, with a search for lower electronic states, 3 runs (3 to 20 atoms): 9 to 50 s each on 8 vCPUs (AMD EPYC, Intel Xeon).", "optB88-vdW single point of a molecule in the DFT code, with a search for lower electronic states, 3 runs (3 to 20 atoms): 16 to 52 s each on 8 vCPUs (AMD EPYC, Intel Xeon).", "RPBE single point of a molecule in the DFT code, with a search for lower electronic states, 3 runs (3 to 20 atoms): 6 to 27 s each on 8 vCPUs (AMD EPYC, Intel Xeon).", "rev-vdW-DF2 single point, with a search for lower electronic states (157 atoms): 1,315 s on 16 vCPUs (Intel Xeon).", "optB88-vdW single point, with a search for lower electronic states (157 atoms): 1,094 s on 16 vCPUs (Intel Xeon).", "RPBE single point, with a search for lower electronic states (157 atoms): 887 s on 16 vCPUs (Intel Xeon).", "rev-vdW-DF2 single points on 4 structures in the DFT code, with a search for lower electronic states, 2 runs (160 atoms): 5,784 to 8,738 s each on 16 vCPUs (Intel Xeon).", "optB88-vdW single points on 4 structures in the DFT code, with a search for lower electronic states, 2 runs (160 atoms): 6,459 to 10,824 s each on 16 vCPUs (Intel Xeon).", "RPBE single points on 4 structures in the DFT code, with a search for lower electronic states, 2 runs (160 atoms): 5,188 to 5,592 s each on 16 vCPUs (Intel Xeon).", "r²SCAN+rVV10 force constants by finite differences in the DFT code, 12 runs (140 to 160 atoms): 2,297 to 12,049 s each on 16 vCPUs (AMD EPYC, Intel Xeon).", "r²SCAN+rVV10 force constants by finite differences in the DFT code, 2 runs (3 to 20 atoms): 57 to 611 s each on 8 vCPUs (AMD EPYC)."]}